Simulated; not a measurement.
{"title": "A matched pair for the selective deposition of Mo: Mo(C₆H₆)₂, with SiMe₂(NMe₂)₂ as the inhibitor, on TiN(100) and on Al₂O₃", "precursor": "Mo(C₆H₆)₂ [bis(benzene)molybdenum]", "inhibitor": "SiMe₂(NMe₂)₂ [bis(dimethylamino)dimethylsilane]", "co-reactant": "H₂ [hydrogen]", "series": ["Selective deposition: each precursor, after SiMe₂(NMe₂)₂ [bis(dimethylamino)dimethylsilane], on two surfaces. The first is bare TiN(100), and the second is amorphous Al₂O₃ with 7.2 OH per nm²", "Selective deposition: Mo(C₆H₆)₂ [bis(benzene)molybdenum], after each inhibitor, on two surfaces. The first is bare TiN(100), and the second is amorphous Al₂O₃ with 7.2 OH per nm²"], "method": "Plane-wave PAW DFT, on periodic slabs. Learned potentials quenched any glass and proposed the poses and paths, and r²SCAN+rVV10 refined the lowest, so it gives the structures, bond lengths and charges. The other functionals' energies are single points on those structures, with hybrids only where the slab has a gap. A lower pose or path may exist, and only a few sorts of first reaction were searched. On a layer those were up to three sorts at what is left of the surface, and one attack on the inhibitor.", "known_errors": "Such calculations failed our test of whether they predict a measured selectivity. A kinetic rule, which we fixed beforehand, turned their energies into a call of growth on one surface, on the other, or with no selectivity. It was right for 22 of 50 published cases (44%), where always saying “no selectivity” is right for 25. Of the 25 selective cases it got 6 and had 3 backwards, and it called 9 of the other 25 selective. Where all the functionals agreed it was right for 19 of 38. On 24 further cases it got 11, as does that same guess. This tests the slabs, the energies and that rule together, and says nothing of any one energy's accuracy. The simpler comparisons of rates that are given here weren't tested themselves, and neither they nor the methods' agreement should be read as a forecast of whether or where a film grows. Each surface is one small, ideal patch, which is taken to stay as it is. A rate is that of the most reactive site that was found, however scarce, so a face with few such sites can seem as reactive as one with many. Steps, grain boundaries, dirt, later reactions, the precursor's decomposition in the gas and the growth of nuclei are left out, so a ratio of first steps' rates isn't a film's selectivity. This method's transition states missed our check against measurements: r²SCAN+rVV10 put 18 of 19, mostly of small molecules on silicon and metals, lower against the gas than experiments do, and was off by 0.38 eV on average (76% of their mean size, or 3.7 decades in a rate at 250 °C), and rev-vdW-DF2 by 0.30 eV (59%). A second check judged r²SCAN+rVV10's mean errors by pass marks that we fixed beforehand. Its measurements are mostly of small molecules, and its desorptions mostly of weakly bound ones, near 200 K. The 55 free-energy barriers to desorption from metals were 22% off, mostly too high, which passes, but is no better than guessing one value for all (rev-vdW-DF2 was 30% off, mostly too low, and misses). Without Au and Ag r²SCAN+rVV10's error is 32%, which would miss. The 31 on bare oxides and graphite were 18% off, which passes (rev-vdW-DF2 was 29% off, and misses). The 20 prefactors of desorption were 1.5 decades off, mostly too high, which only just passes, but is no better than guessing one value for all. The 16 free-energy barriers to a first reaction on metals were 26% off, mostly too low, which misses (rev-vdW-DF2 was 26% off, mostly too low, and misses). The 14 free-energy barriers to a layer's decomposition on metals were 51% off, mostly too high, which misses, and is no better than guessing one value for all (rev-vdW-DF2 was 50% off, and misses). The worst was four times too high, in a perfect layer that left its fragments no free site, and 3 more layers gave no value. The 10 chances that a precursor reacts at a collision were 4.2 decades off, too high in 8, which misses, and is no better than guessing one value for all (rev-vdW-DF2 was 4.0 decades off, too high in 8, and misses). About half of those references are our estimates from the dose that saturates a face, whereas the calculation is for its best site. The 12 chances that H₂ or CH₄ reacts at a collision with a metal were 1.6 decades off, too high in 12, which passes (rev-vdW-DF2 was 1.0 decades off, too high in 10, and passes). The 43 full layers' densities were 27% off, which misses. On metals the outcome was right for 42 of 43 molecules that react on heating, and 18 of 27 that leave whole, which misses. Another 5 of its slowest cases hadn't ended. No rate was checked for a precursor of Mo, Ru or Hf, on a native oxide, or for any precursor on a layer. The Al₂O₃ slab isn't in its lowest form. The values here count from the slab as it was prepared, unless they say otherwise.", "definitions": "Energies are electronic ones, in eV, with no zero-point term. A binding energy, a top and a reaction energy count from the surface and the molecule apart, and are negative where they lie lower. A reaction's top is its highest saddle, or what stands in for one, and its products may lie higher still. Its barrier is that top above the whole molecule's bound state, as it's given. No barrier was searched between that state and the gas or a path's start, so the desorption barrier is taken as the binding's size. A reaction's values are those of the site where its path was followed, and its product may lie lower at another. A table of the fastest reaction's rates takes each method's own fastest at each temperature. But on a layer each reaction's way in from the gas was followed too, and gives the top where it's the harder step. A layer's loss counts from the intact layer, with any co-reactant apart. It's that of one of the better-held molecules, so a weaker one may go sooner, and the last ones later. A method that has no value for it is given r²SCAN+rVV10's in the fates. Those and the uptakes are a freshly dosed layer's, before any co-reactant. A star marks what is bound to the surface, and ·H a molecule or ligand that has taken up a hydrogen.", "rates": {"about": "Rates are by transition-state theory, from each named method's energies on r²SCAN+rVV10's structures, with a value for each temperature. The spread is the range of the methods' logarithms. rev-vdW-DF2 and optB88-vdW are close kin, so their agreement shows little. Gases are ideal, with their translation, rigid rotation, symmetry number and spin. Calculated vibrations are r²SCAN+rVV10's harmonic ones, of the whole molecule and of the surface's light atoms that it engages. A small imaginary one counts as real, and any under 50 cm⁻¹ is raised to that. Estimated vibrations come from a rule of ours, which turns a gas's rigid motions into soft vibrations and is fitted to calculated ones, so their prefactors are only typical ones. On 919 calculated states, most of them outside that fit, it misses the free energy's thermal part by 12% on average (about 13-fold in a rate at 280 °C), and by far more with bulky ligands, so it's shifted to match a like calculated state where there is one. For a bulky precursor that is bonded or reacting on an insulator's layer, that shift instead comes from fits of ours to how tightly its structure is held, made on about 4,000 calculated states. With each face left out in turn, they miss those states' thermal part by 5% on average (about threefold in a rate at 250 °C). They're less sure in the most crowded states, and at a top that is no saddle. On a conductor's layer the same fits are used, and are less sure, since they were made on insulators. They're corrected there by half of their mean miss on the clean face, for that precursor or else for others. Every site is taken to cover 0.2 nm², to match the calculated one, to ignore its neighbours and to trap each molecule that strikes it while it's empty. Desorption follows from that by detailed balance. “At once” marks a constant over kT/h, about 10¹³ s⁻¹, where this theory fails and no spread is given. A reaction's rate is how fast an unreacted site is converted for good, if that were its only reaction. A product can fall back until its by-product leaves, or until a further step uses it up, which is assumed to take a second. Only the time that a site spends unreacted is counted, so a rate can exceed that step's. A layer's group that leaves as a molecule counts as lost only once it's in the gas. An H atom that splits off an arriving molecule on a metal is assumed not to return. The rate includes the wait for a molecule, so it can't exceed the collisions, and methods that all reach that limit may still differ on the barrier. Tunnelling, other conformers and a weakly bound molecule's free gliding are left out, so the spread isn't the whole error. These are single steps on an ideal face, and not rates of growth.", "celsius": [150, 250, 350], "pressures_Pa": {"precursor": 10, "inhibitor": 100, "co-reactant": 100}}, "surfaces": {"TiN(100)": {"is": "bare TiN(100)", "work_function_eV": {"r²SCAN+rVV10": 2.79}}, "Al₂O₃": {"is": "amorphous Al₂O₃ with 7.2 OH per nm²", "note": "This is one patch of 1.1 nm² of one glass, whose sites differ from each other and from other patches'.", "slab's_band_edges_from_the_vacuum_eV": {"r²SCAN+rVV10": {"highest_filled": -6.72, "lowest_empty": -2.14}, "HSE06-D3(BJ)": {"highest_filled": -7.6, "lowest_empty": -1.92}}}}, "precursor_on_the_clean_surfaces": {"TiN(100)": {"cell": "1.16 nm², 104 atoms before the gas, 3×3 k-points and 510 eV", "whole_molecule": {"held_by": "no bond or hydrogen bond, going by distances", "shortest_distances_Å": {"its C to the face's Ti": 3.1}, "bader_charge_of_the_bound_molecule_e": -0.06, "binding_energy_eV": {"rev-vdW-DF2": -0.72, "optB88-vdW": -0.88}, "vibrations": "calculated", "desorption": {"log10_prefactor_per_second_at_250_C": 16.1, "log10_rate_constant_per_second": {"r²SCAN+rVV10": [6.4, 8.3, 9.5], "rev-vdW-DF2": [8.7, 10.1, 11.0], "optB88-vdW": [8.5, 9.7]}}}, "fastest_reaction_by_r²SCAN+rVV10_at_250_C": {"equation": "Mo(C₆H₆)₂ → C₁₂H₁₁Mo* + H*, by C–H scission, on the face's metal atoms", "doubts": ["Some of these results are doubtful; see the notes after them."], "sort": "scission of one of its C–H bonds on the face's metal atoms", "lengths_at_its_top_Å": {"C–H, parting": 1.66}, "bader_charge_of_the_gas's_atoms_at_its_end_e": -0.66, "reaction_energy_eV": {"r²SCAN+rVV10": -2.59, "rev-vdW-DF2": -2.24, "optB88-vdW": -2.53, "spread": "0.35 eV (14%)"}, "vibrations": "calculated", "log10_prefactor_per_second_at_250_C": 12.4, "notes_on_the_results": {"doubts": ["Its reaction energy is that of a lower form of the product, to which no way was calculated."]}}, "other_reactions": [{"equation": "Mo(C₆H₆)₂ → C₁₂H₁₁Mo* + H*, by C–H scission, with the H going to the face's N", "r²SCAN+rVV10": {"reaction_energy_eV": -0.06}, "notes_on_the_results": {"doubts": ["At 250 °C its product mostly falls back."]}}]}, "Al₂O₃": {"cell": "1.11 nm², 111 atoms before the gas, 1×1 k-points and 540 eV", "whole_molecule": {"held_by": "no bond or hydrogen bond, going by distances", "shortest_distances_Å": {"its Mo to the face's H": 2.88}, "bader_charge_of_the_bound_molecule_e": 0.03, "binding_energy_eV": {"r²SCAN+rVV10": -0.92, "rev-vdW-DF2": -0.8, "optB88-vdW": -1.04, "HSE06-D3(BJ)": -1.03, "ωB97M-V": -1.0, "spread": "0.24 eV (26%)"}, "vibrations": "calculated", "desorption": {"log10_rate_constant_per_second": {"r²SCAN+rVV10": [7.0, 8.8, 10.0], "rev-vdW-DF2": [8.4, 9.9, 11.0], "optB88-vdW": [5.5, 7.6, 9.0], "HSE06-D3(BJ)": [7.7, 9.1], "ωB97M-V": [6.0, 8.0, 9.4]}}}, "fastest_reaction_by_r²SCAN+rVV10_at_250_C": {"equation": "Mo(C₆H₆)₂ → Mo(C₆H₆)* + C₆H₆", "doubts": ["Some of these results are doubtful; see the notes after them."], "sort": "loss of its C₆H₆ to the gas", "lengths_at_its_top_Å": {"Mo–C, parting": 4.2, "Mo–O, forming": 2.78}, "vibrations": "calculated", "log10_prefactor_per_second_at_250_C": 13.5, "notes_on_the_results": {"doubts": ["Its saddle is that of one stage of the reaction, and wasn't joined to the reactants and the product, so a higher one may lie on the way."]}}}}, "inhibitor_on_the_clean_surfaces": {"TiN(100)": {"cell": "1.16 nm², 104 atoms before the gas, 3×3 k-points and 510 eV", "whole_molecule": {"held_by": "2 bonds between its N and the face's Ti", "shortest_distances_Å": {"its N to the face's Ti": 2.5}, "its_most_stretched_bond": "Si–N, by 4%", "bader_charge_of_the_bound_molecule_e": -0.07, "binding_energy_eV": {"r²SCAN+rVV10": -1.43, "rev-vdW-DF2": -1.17, "optB88-vdW": -1.4, "spread": "0.26 eV (18%)"}, "vibrations": "calculated", "desorption": {"log10_prefactor_per_second_at_250_C": 20.5, "log10_rate_constant_per_second": {"r²SCAN+rVV10": [4.8, 7.8, 9.8], "rev-vdW-DF2": [7.9, 11.9], "optB88-vdW": [5.2, 10.1]}}}, "fastest_reaction_by_r²SCAN+rVV10_at_250_C": {"equation": "SiMe₂(NMe₂)₂ → SiMe₂(NMe₂)* + NMe₂*", "doubts": ["Some of these results are doubtful; see the notes after them."], "sort": "scission of its Si–NMe₂ bond", "lengths_at_its_top_Å": {"Si–N, parting": 2.28}, "bader_charge_of_the_gas's_atoms_at_its_end_e": 0.17, "reaction_energy_eV": {"r²SCAN+rVV10": -1.52, "rev-vdW-DF2": -1.19, "optB88-vdW": -1.42, "spread": "0.33 eV (22%)"}, "vibrations": "calculated", "log10_prefactor_per_second_at_250_C": 11.1, "notes_on_the_results": {"doubts": ["Its reaction energy is that of a lower form of the product, to which no way was calculated."]}}, "other_reactions": [{"equation": "SiMe₂(NMe₂)₂ → C₆H₁₇N₂Si* + H*, by C–H scission, with the H going to the face's N", "r²SCAN+rVV10": {"reaction_energy_eV": -0.26}, "notes_on_the_results": {"doubts": ["At 250 °C its product mostly falls back."]}}, {"equation": "SiMe₂(NMe₂)₂ → C₆H₁₇N₂Si* + H*, by C–H scission, on the face's metal atoms", "r²SCAN+rVV10": {"reaction_energy_eV": -1.25}}]}, "Al₂O₃": {"cell": "1.11 nm², 111 atoms before the gas, 1×1 k-points and 540 eV", "whole_molecule": {"held_by": "1 bond between its N and the face's Al and 1 hydrogen bond between its N and the face's H", "shortest_distances_Å": {"its N to the face's Al": 2.14, "its N to the face's H": 1.72}, "its_most_stretched_bond": "Si–N, by 6%", "bader_charge_of_the_bound_molecule_e": 0.06, "binding_energy_eV": {"r²SCAN+rVV10": -1.41, "rev-vdW-DF2": -1.26, "optB88-vdW": -1.57, "HSE06-D3(BJ)": -1.4, "ωB97M-V": -1.52, "spread": "0.31 eV (22%)"}, "vibrations": "calculated", "desorption": {"log10_prefactor_per_second_at_250_C": 21.1, "log10_rate_constant_per_second": {"r²SCAN+rVV10": [6.0, 8.9, 10.8], "rev-vdW-DF2": [7.7, 12.0], "optB88-vdW": [4.1, 7.4, 9.6], "HSE06-D3(BJ)": [6.1, 9.0, 10.9], "ωB97M-V": [4.6, 7.8, 9.9]}}}, "fastest_reaction_by_r²SCAN+rVV10_at_250_C": {"equation": "O–H* + SiMe₂(NMe₂)₂ → O–SiMe₂(NMe₂)* + HNMe₂", "sort": "exchange of its NMe₂ with the face's O–H", "lengths_at_its_top_Å": {"O–H, parting": 1.28, "H–N, forming": 1.19, "Si–O, forming": 2.71}, "desorption_barrier_of_the_by_product_eV": {"r²SCAN+rVV10": 0.49, "rev-vdW-DF2": 0.39, "optB88-vdW": 0.53, "HSE06-D3(BJ)": 0.47, "ωB97M-V": 0.49, "spread": "0.14 eV (29%)"}, "vibrations": "calculated", "log10_prefactor_per_second_at_250_C": 11.7}, "other_reactions": [{"equation": "SiMe₂(NMe₂)₂ → SiMe₂(NMe₂)* + NMe₂*, with one of the face's OH pulled off it and onto the Si in the product's settled form, so that the unit has no bond to the face", "doubts": ["Some of these results are doubtful; see the notes after them."], "r²SCAN+rVV10": {"reaction_energy_eV": -1.44}, "notes_on_the_results": {"doubts": ["One of its bonds parts where no saddle was located, so its saddle is that of another stage.", "Its product is a neutral SiC₄H₁₃NO with no bond to the face, which could desorb. That wasn't calculated, so its rate isn't that of anything's staying, and leaves out any escape before that product falls back.", "Its reaction energy is that of a lower form of the product, to which no way was calculated."]}}]}}, "inhibitor_layers": {"TiN(100)": {"form": "a layer of SiC₄H₁₂N and C₂H₆N from SiMe₂(NMe₂)₂, held by Si–N and N–Ti bonds (SiMe₂(NMe₂)₂ → SiC₄H₁₂N* + C₂H₆N*)", "molecules_in_the_cell": 2, "molecules_per_nm2": 1.1, "height_Å": 4.0, "bonds_to_the_face_of_its_largest_fragment": {"Si–N": {"for_each_molecule": 1.0, "mean_Å": 1.73}, "N–Ti": {"for_each_molecule": 1.0, "mean_Å": 2.36}}, "share_of_the_face_hidden_from_above": 0.72, "widest_opening_from_above_Å": 2.9, "widest_opening_with_one_missing_Å": 9.0, "energy_of_adding_the_first_eV": {"r²SCAN+rVV10": -1.53, "rev-vdW-DF2": -1.19, "optB88-vdW": -1.41, "spread": "0.34 eV (22%)"}, "loss_by_heat": {"equation": "C₄H₁₂NSi* → CH₃* + C₃H₉NSi*", "doubts": ["Only the scission of one of each molecule's Si–C bonds was searched. Its other bonds may part far sooner.", "Some of these results are doubtful; see the notes after them."], "reaction_energy_eV": {"r²SCAN+rVV10": 1.44, "rev-vdW-DF2": 1.49, "optB88-vdW": 1.44, "spread": "0.05 eV (3%)"}, "vibrations": "calculated and estimated", "log10_rate_of_crossing_its_top_per_molecule_per_second": {"r²SCAN+rVV10": [-7.1, -3.3, -0.7], "rev-vdW-DF2": [-7.4, -3.5, -0.9], "optB88-vdW": [-7.6, -3.6, -1.0], "spread": [0.5, 0.3, 0.3]}, "notes_on_the_results": {"doubts": ["By r²SCAN+rVV10 at 250 °C its product mostly falls back, so its rate of crossing is an upper limit on its decomposing by this path.", "In C₄H₁₂NSi* → CH₃* + C₃H₉NSi* nothing was followed to the gas. Its products lie where the path ended, which may be far above their lowest places. So the molecule may decompose nearly as fast as it crosses that top."]}}, "loss_by_H₂": {"equation": "C₄H₁₂NSi* + H₂ → C₄H₁₃NSi + H*", "reaction_energy_with_the_by_product_in_the_gas_eV": {"r²SCAN+rVV10": 2.09, "rev-vdW-DF2": 1.86, "optB88-vdW": 2.05, "spread": "0.23 eV (11%)"}, "vibrations": "calculated", "log10_rate_per_molecule_per_second": {"r²SCAN+rVV10": [-24.6, -19.1, -15.4], "rev-vdW-DF2": [-23.7, -18.4, -14.8], "optB88-vdW": [-23.7, -18.4, -14.8], "spread": [0.9, 0.7, 0.6]}, "notes_on_the_results": {"doubts": ["Bonds other than its own changed too, and the energies include that."]}}}, "Al₂O₃": {"form": "a layer of SiC₄H₁₂N from SiMe₂(NMe₂)₂, held by Si–O bonds, in place of some of the face's H (SiMe₂(NMe₂)₂ + H* → SiC₄H₁₂N* + C₂H₇N)", "molecules_in_the_cell": 2, "molecules_per_nm2": 1.8, "height_Å": 3.6, "bonds_to_the_face": {"Si–O": {"for_each_molecule": 1.0, "mean_Å": 1.65}}, "hydrogen_bonds": {"the face's O–H to its N": {"for_each_molecule": 1.0, "mean_Å": 2.12}}, "share_of_the_face_hidden_from_above": 0.73, "widest_opening_from_above_Å": 3.0, "widest_opening_with_one_missing_Å": 7.0, "face's_protons_left_in_the_cell": {"O–H": 6}, "energy_of_adding_the_first_eV": {"r²SCAN+rVV10": -1.49, "rev-vdW-DF2": -1.36, "optB88-vdW": -1.55, "HSE06-D3(BJ)": -1.55, "ωB97M-V": -1.46, "spread": "0.19 eV (13%)"}, "loss_by_heat": {"equation": "C₄H₁₂NOSi* + H* → C₄H₁₃NOSi", "doubts": ["Some of these results are doubtful; see the notes after them."], "note": "In r²SCAN+rVV10 its top is crossed far faster than this, and the rate is set by the escape of what leaves.", "reaction_energy_with_the_by_product_adsorbed_eV": {"r²SCAN+rVV10": 0.38, "rev-vdW-DF2": 0.32, "optB88-vdW": 0.3, "HSE06-D3(BJ)": 0.41, "ωB97M-V": 0.39, "spread": "0.11 eV (29%)"}, "reaction_energy_with_the_by_product_in_the_gas_eV": {"r²SCAN+rVV10": 1.76, "rev-vdW-DF2": 1.56, "optB88-vdW": 1.81, "HSE06-D3(BJ)": 1.86, "ωB97M-V": 1.78, "spread": "0.30 eV (17%)"}, "vibrations": "calculated", "log10_rate_per_molecule_per_second": {"r²SCAN+rVV10": [-0.3, 3.5, 6.0], "rev-vdW-DF2": [2.1, 5.4, 7.7], "optB88-vdW": [-0.9, 3.0], "HSE06-D3(BJ)": [-1.5, 2.5, 5.2], "ωB97M-V": [-0.5, 3.3, 5.9]}, "notes_on_the_results": {"doubts": ["The layer is crowded, in that its weakest molecule gains 0.3 eV less than a lone one in r²SCAN+rVV10. Any one molecule's loss can relieve that, so a fast loss may only thin the layer."]}}, "loss_by_H₂": {"equation": "C₄H₁₂NOSi* + H₂ → C₄H₁₃NOSi + H*", "doubts": ["Where a top has no imaginary vibration, its softest one is taken as the reaction's.", "Some of these results are doubtful; see the notes after them."], "reaction_energy_with_the_by_product_in_the_gas_eV": {"r²SCAN+rVV10": 2.37, "rev-vdW-DF2": 2.23, "optB88-vdW": 2.53, "HSE06-D3(BJ)": 2.31, "ωB97M-V": 2.36, "spread": "0.30 eV (13%)"}, "vibrations": "calculated", "log10_rate_per_molecule_per_second": {"r²SCAN+rVV10": [-19.6, -15.1, -12.2], "rev-vdW-DF2": [-19.4, -15.1, -12.1], "optB88-vdW": [-20.8, -15.6, -12.5], "HSE06-D3(BJ)": [-18.8, -14.5, -11.6], "ωB97M-V": [-19.1, -14.6, -11.7], "spread": [2.0, 1.1, 0.9]}, "notes_on_the_results": {"doubts": ["Its top has no imaginary vibration among the atoms that were moved, so it's very flat, or needs more of the face to move.", "The layer is crowded, in that its weakest molecule gains 0.3 eV less than a lone one in r²SCAN+rVV10. Any one molecule's loss can relieve that, so a fast loss may only thin the layer."]}}}}, "precursor_on_a_full_layer": {"TiN(100)": {"note": "These take the layer as given, though r²SCAN+rVV10 doesn't show it to stay at 350 °C.", "cell": "1.78 nm², with 214 atoms in the slab and its layer, 2×2 k-points and a cutoff of 510 eV", "not_searched": ["The clean face's reaction Mo(C₆H₆)₂ → C₁₂H₁₁Mo* + H*, by C–H scission, with the H going to the face's N wasn't searched here."], "whole_molecule": {"held_by": "no bond or hydrogen bond, going by distances", "shortest_distances_Å": {"its H to the face's Ti": 3.09}, "height_of_its_Mo_above_the_undisturbed_layer's_highest_heavy_atom_Å": 2.8, "bader_charge_of_the_bound_molecule_e": -0.01, "binding_energy_eV": {"r²SCAN+rVV10": -0.71, "rev-vdW-DF2": -0.6, "optB88-vdW": -0.84, "spread": "0.24 eV (34%)"}, "vibrations": "estimated", "desorption": {"log10_prefactor_per_second_at_250_C": 16.4, "log10_rate_constant_per_second": {"r²SCAN+rVV10": [9.4, 10.7, 11.6], "rev-vdW-DF2": [10.6, 12.5], "optB88-vdW": [7.8, 9.5, 10.6]}}}}, "Al₂O₃": {"note": "These take the layer as given, though r²SCAN+rVV10 doesn't show it to stay at 250 or 350 °C.", "cell": "1.11 nm², with 145 atoms in the slab and its layer, 1×1 k-points and a cutoff of 540 eV", "whole_molecule": {"held_by": "no bond or hydrogen bond, going by distances", "shortest_distances_Å": {"its H to the face's O": 2.47}, "height_of_its_Mo_above_the_undisturbed_layer's_highest_heavy_atom_Å": 2.5, "bader_charge_of_the_bound_molecule_e": 0.01, "binding_energy_eV": {"r²SCAN+rVV10": -0.63, "rev-vdW-DF2": -0.56, "optB88-vdW": -0.81, "HSE06-D3(BJ)": -0.66, "spread": "0.25 eV (40%)"}, "vibrations": "estimated", "desorption": {"log10_prefactor_per_second_at_250_C": 16.4, "log10_rate_constant_per_second": {"r²SCAN+rVV10": [11.5, 12.3], "rev-vdW-DF2": [11.1, 12.1, 12.8], "optB88-vdW": [9.8, 10.8], "HSE06-D3(BJ)": [9.9, 11.1, 12.0]}}}}}, "precursor_on_a_layer_with_one_molecule_missing": {"TiN(100)": {"note": "These take the layer as given, though r²SCAN+rVV10 doesn't show it to stay at 350 °C.", "cell": "1.78 nm², with 187 atoms in the slab and its layer, 2×2 k-points and a cutoff of 510 eV", "not_searched": ["The clean face's reaction Mo(C₆H₆)₂ → C₁₂H₁₁Mo* + H*, by C–H scission, with the H going to the face's N wasn't searched here."], "whole_molecule": {"held_by": "no bond or hydrogen bond, going by distances", "shortest_distances_Å": {"its C to the face's Ti": 3.06}, "height_of_its_Mo_above_the_undisturbed_layer's_highest_heavy_atom_Å": 1.7, "bader_charge_of_the_bound_molecule_e": -0.06, "binding_energy_eV": {"r²SCAN+rVV10": -0.98, "rev-vdW-DF2": -0.79, "optB88-vdW": -1.02, "spread": "0.23 eV (23%)"}, "vibrations": "estimated", "desorption": {"log10_prefactor_per_second_at_250_C": 16.4, "log10_rate_constant_per_second": {"r²SCAN+rVV10": [6.1, 8.1, 9.4], "rev-vdW-DF2": [8.3, 9.9, 10.9], "optB88-vdW": [7.7, 9.1]}}}, "fastest_reaction_by_r²SCAN+rVV10_at_250_C": {"equation": "Mo(C₆H₆)₂ → C₁₂H₁₁Mo* + H*, by C–H scission, on the face's metal atoms", "doubts": ["Some of these results are doubtful; see the notes after them."], "sort": "scission of one of its C–H bonds on the face's metal atoms", "lengths_at_its_top_Å": {"C–H, parting": 1.71}, "vibrations": "estimated", "log10_prefactor_per_second_at_250_C": 12.0, "notes_on_the_results": {"doubts": ["By r²SCAN+rVV10 at 250 °C its H could return within a second, so its rate holds only if that H is carried off."]}}}, "Al₂O₃": {"note": "These take the layer as given, though r²SCAN+rVV10 doesn't show it to stay at 250 or 350 °C.", "cell": "1.11 nm², with 128 atoms in the slab and its layer, 1×1 k-points and a cutoff of 540 eV", "whole_molecule": {"held_by": "no bond or hydrogen bond, going by distances", "shortest_distances_Å": {"its H to the face's Al": 2.63}, "height_of_its_Mo_above_the_undisturbed_layer's_highest_heavy_atom_Å": -0.2, "bader_charge_of_the_bound_molecule_e": 0.04, "binding_energy_eV": {"r²SCAN+rVV10": -1.05, "optB88-vdW": -1.23, "HSE06-D3(BJ)": -1.15}, "vibrations": "estimated", "desorption": {"log10_prefactor_per_second_at_250_C": 16.4, "log10_rate_constant_per_second": {"r²SCAN+rVV10": [5.3, 7.5, 8.9], "rev-vdW-DF2": [6.9, 8.8, 10.0], "optB88-vdW": [3.1, 5.7, 7.4], "HSE06-D3(BJ)": [4.1, 6.5, 8.1], "spread": [3.8, 3.1, 2.6]}}}, "other_reactions": [{"equation": "[C₄H₁₂NSi]* + Mo(C₆H₆)₂ → [C₄H₁₂NSi]Mo(C₆H₆)* + C₆H₆, where the inhibitor's group is in square brackets", "doubts": ["Some of these results are doubtful; see the notes after them."], "r²SCAN+rVV10": {"reaction_energy_with_the_by_product_in_the_gas_eV": 1.63}, "notes_on_the_results": {"doubts": ["Its saddle wasn't followed down to the reactants and the products.", "In the learned potential its products didn't keep the equation's bonds while they lay together on the surface, so only their energy apart is given."]}}]}}, "comparison": {"about": "These are calculated steps on ideal slabs, and no forecast of whether or where a film grows, even where the methods agree. A rule that we built on such steps called 22 of 50 published cases of selective deposition rightly (44%), where always saying “no selectivity” gets 25. What follows comes from the same states as the rates above. The precursor's uptake is how often an empty site gains it for at least a second. Where the bound molecule stays that long, every collision is assumed to count, less any that a calculated saddle before that state turns back. Otherwise it's the collisions times the chance of its likeliest reaction that leaves its central atom there. It has a range where a product can fall back or carry that atom off, or where the whole molecule, if it ignored its neighbours, would fill most sites but leaves within a second, as the further step that uses that state up takes a second or no time. Where r²SCAN+rVV10 has a by-product leave within that second, its calculated exit is the further step, and gives no range. By our own criterion the inhibitor stays where a lone molecule takes the layer's form within 100 s at 100 Pa, and then can't return to the gas within a second. A form that loses an H to a metal, or an acidic one to a bare metallic nitride's N or a metal's adsorbed O (whose hop to the metal is assumed), stays instead unless it's over 0.2 eV uphill in free energy, with that H adsorbed or gone as H₂ at 0.1 Pa, and always where we lack the H's energy. The layer is then taken to be complete, unless heat removes one of its molecules, or takes one over the top of a scission on a metal (other than a β hydrogen's), within a second, which may only thin it, and the precursor then has no rate. Nor has it where a form that wouldn't last crosses such a top, or loses one of two fragments other than H, sooner than it returns to the gas. Otherwise, where no form stays the surface is taken to be clean, though a few molecules may still break there, and where only another form does, whose layer wasn't calculated, the precursor has no rate. A layer is full by our own cut-off on what a further molecule gains, and a missing molecule's site is as it was before the inhibitor came. Further bonds, cross-links and reactions of a molecule's leftover ligands are left out, and only a few sorts of loss were searched. A form that has given off a by-product is assumed not to return, though on a hydroxylated oxide it might, by taking a neighbouring OH's proton.", "the_inhibitor's_fate": {"TiN(100)": {"note": "These leave out a possible way of decomposing, which wasn't searched.", "r²SCAN+rVV10": ["stays", "stays", "doesn't stay"], "rev-vdW-DF2": ["reacts too slowly to stay", "doesn't stay", "doesn't stay"], "optB88-vdW": ["stays", "stays", "doesn't stay"]}, "Al₂O₃": {"r²SCAN+rVV10": ["stays", "thins or decomposes", "thins or decomposes"], "rev-vdW-DF2": ["thins or decomposes", "thins or decomposes", "thins or decomposes"], "optB88-vdW": ["stays", "thins or decomposes", "thins or decomposes"], "HSE06-D3(BJ)": ["stays", "thins or decomposes", "thins or decomposes"], "ωB97M-V": ["stays", "thins or decomposes", "thins or decomposes"]}}, "log10_of_the_precursor's_uptake_on_TiN(100)_over_that_on_Al₂O₃": {"without the inhibitor": {"rev-vdW-DF2": [7.4, 4.8], "optB88-vdW": [4.1, 3.1, 2.5]}}, "at_250_C": {"the inhibitor": "By r²SCAN+rVV10, on TiN(100) the inhibitor stays, and on Al₂O₃ it thins or decomposes. On TiN(100) the layer may decompose far sooner than calculated, by a scission that wasn't searched. On TiN(100) each of its molecules keeps a reactive group on its Si, whose further reactions are left out. On Al₂O₃ heat removes a better-held molecule of the layer in about 10^-3 s (C₄H₁₂NOSi* + H* → C₄H₁₃NOSi, +1.8 eV). What that leaves can differ from the calculated gap. By rev-vdW-DF2, on TiN(100) it doesn't stay.", "without the inhibitor": "By r²SCAN+rVV10, on TiN(100) the precursor is taken up by reacting (Mo(C₆H₆)₂ → C₁₂H₁₁Mo* + H*, by C–H scission, on the face's metal atoms), at about 10^-2 s⁻¹. On Al₂O₃ the precursor is taken up by reacting (Mo(C₆H₆)₂ → Mo(C₆H₆)* + C₆H₆), at about 10^-8 s⁻¹. On Al₂O₃ part of that reaction's way has no calculated top, so the rate may be too high. On Al₂O₃ that reaction may have an easier way than the one that is given, so the rate may be too low. Its calculated uptake is at least tenfold faster on TiN(100) by all 3 methods."}}, "run_times": {"about": "Measured hours of all the calculations that this pair draws on, most of which other records share. A card is a GPU.", "programs": ["dft", "dft", "PET-MAD-S 1.6.0", "simple-dftd3 1.7"], "r²SCAN+rVV10": {"core_hours": 1739.57, "card_hours": 0.37}, "rev-vdW-DF2": {"core_hours": 144.18}, "optB88-vdW": {"core_hours": 157.64}, "HSE06-D3(BJ)": {"core_hours": 19.11, "card_hours": 0.17}, "ωB97M-V": {"core_hours": 2.51, "card_hours": 0.24}, "searches, and other runs": {"core_hours": 891.51, "card_hours": 0.34}}}